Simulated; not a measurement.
{"formula": "C10H26Co3N4O20P4", "space_group": "P-1", "property": "band gap", "method": {"name": "HSE06, without phonons or spin–orbit coupling", "program": "dft", "known_error": "In our tests on 44 magnetic insulators of 3d metals, HSE06 missed the measured gap, mostly an edge of absorption, by 0.7 eV on average, and was usually too wide."}, "notes": ["The least direct gap is taken within one spin.", "Excitations within a partly filled d shell can absorb light far below this gap.", "Coordinates of k are in the reciprocal axes of the conventional cell.", "The remaining notes are on the crystal's structure and ground state.", "r²SCAN+U+rVV10 can choose the wrong magnetic order, or give one to a crystal that really has none."], "caution": "The crystal's structure or ground state is in some doubt; see the notes after the results.", "values": {"band_gap_eV": 4.8, "gap_type": "between opposite spins", "valence_top_at": "zone-boundary point k = (0.5, 0.5, 0.5)", "conduction_bottom_at": "zone-boundary point k = (0.5, 0, 0.5)", "least_direct_gap_eV": 4.83, "least_direct_gap_at": "zone-boundary point k = (0.5, 0, 0)", "sizes_of_the_largest_moments_within_atomic_spheres_μB": {"Co": 2.64}}, "structure": {"cell": {"a": 5.069, "b": 9.476, "c": 12.36, "alpha": 87.48, "beta": 87.8, "gamma": 77.99}, "sites": [["N", "2i", 0.1774, 0.5159, 0.7348], ["N", "2i", 0.3504, 0.3048, 0.666], ["H", "2i", 0.0307, 0.571, 0.3851], ["H", "2i", 0.0411, 0.3297, 0.1641], ["H", "2i", 0.1619, 0.5196, 0.0462], ["H", "2i", 0.1223, 0.2384, 0.914], ["H", "2i", 0.1861, 0.3421, 0.2912], ["H", "2i", 0.2334, 0.6725, 0.0141], ["H", "2i", 0.1964, 0.1156, 0.8295], ["H", "2i", 0.2862, 0.7395, 0.2441], ["H", "2i", 0.5079, 0.8523, 0.015], ["H", "2i", 0.4636, 0.8549, 0.7291], ["H", "2i", 0.534, 0.638, 0.4892], ["H", "2i", 0.3912, 0.821, 0.9012], ["H", "2i", 0.4926, 0.5285, 0.8411], ["Co", "1a", 0, 0, 0], ["Co", "2i", 0.3438, 0.1023, 0.595], ["C", "2i", -0.0016, 0.3431, 0.2508], ["C", "2i", 0.124, 0.7843, 0.7064], ["C", "2i", 0.1429, 0.4167, 0.665], ["C", "2i", 0.42, 0.465, 0.7835], ["C", "2i", 0.5257, 0.3346, 0.7403], ["P", "2i", 0.105, 0.0445, 0.2535], ["P", "2i", 0.1871, 0.7811, 0.5591], ["O", "2i", 0.0534, 0.0727, 0.7153], ["O", "2i", 0.072, 0.2264, 0.4928], ["O", "2i", 0.0881, 0.6186, 0.0258], ["O", "2i", 0.15, 0.0635, 0.1318], ["O", "2i", 0.2164, 0.1376, 0.9062], ["O", "2i", 0.3535, 0.8279, 0.9796], ["O", "2i", 0.3267, 0.9026, 0.5222], ["O", "2i", 0.3706, 0.7781, 0.7611], ["O", "2i", 0.3705, 0.0277, 0.3107], ["O", "2i", 0.3985, 0.6323, 0.5464]], "relaxed_in": "r²SCAN+U+rVV10 (U = 2.3 eV on Co)", "starting_structure": "a measured one from the Crystallography Open Database"}, "ground_state": {"method": "r²SCAN+U+rVV10", "program": "dft", "energy_above_hull_meV_per_atom": 175, "band_gap_eV": 3.68, "magnetic_order": "ferrimagnetic", "kind_of_order_is_decided_in_this_method": false}, "notes_on_the_results": {"notes": ["The valence top is in the minority spin, and the conduction bottom in the other.", "The remaining notes are on the crystal's structure and ground state.", "The crystal's relaxation moved far from the starting structure.", "The magnetic order is undecided, since the lowest states are too close to rank with confidence."]}, "run_times": {"this_property": ["HSE06 single point with band energies (67 atoms, 12 k-points, bands at 5 k-points, spin-polarised): 1.8 min on 32 vCPUs (AMD EPYC)."]}}